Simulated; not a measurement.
{"material": "amorphous Ti₀.₇Hf₀.₃O₂ on 4H-SiC", "family": "amorphous insulators on GaN and silicon carbide", "design": {"channel": "4H-SiC", "host": "Ti", "guest": "Hf", "share": 0.3, "nitrogen": 0}, "what": "one periodic stack of amorphous Ti₀.₇Hf₀.₃O₂ and 4H-SiC(0001), with two interfaces", "formula": "Hf10Ti23C120H24O78Si120", "method": "Quenched from the melt with the learned potential PET-MAD, and partly relaxed in r²SCAN with the channel's inner planes held. The barriers use this stack's line-up, HSE06 edges for the channel, and dielectric-dependent PBE0 edges for the vibrating glass. The channel is two mirrored halves, whose backs are capped with hydrogen and face each other across a gap.", "check_against_measurements": {"summary": "Barriers for holes were compared with 18 photoemission values from three groups, mostly of simple oxides on GaN. A change of insulator within one group's values was 0.63 eV off, against 1.03 eV for predicting no change, but among the metal oxides alone it was hardly better than predicting no change. Barriers for electrons failed the same check (1.6 eV off, no better than no change), and oxynitrides, the interface's own dipole and the other properties are unchecked.", "properties": {"barrier for holes": {"bar": "missed, with an error in a change of 0.63 eV, where 0.5 was allowed and predicting no change gives 1.03", "least_change_taken_as_resolved": "0.65 eV"}}, "failed": {"barrier for electrons": "an error in a change of 1.63 eV, against a bar of 0.50 and 1.60 for predicting no change"}}, "known_limit": "Against 12 measured cases on GaN and SiC, ten of this method's conduction edges were within about 0.8 eV, as often high as low. MgO's was about 3 eV too low, and that of an oxide of Al and Ti 1.5 eV too high. So a change in the barrier for electrons between insulators was no better than predicting none.", "caveats": ["By our own rule, a cell is partly crystallised if its cations' strongest Bragg peak is over half a perfect crystal's. Glassy ones have 0.15 to 0.4 of it, and some lie between.", "The hybrid's gaps of these glasses can miss those of real films by about 2 eV either way. Silica's is 9.9 eV against a measured 8.9 (Afanas'ev and Stesmans, 2000), and MgO's barriers on GaN are 2.3 eV for holes and 0.1 for electrons, against a measured 1.2 and 2.8 (Supardan and colleagues, 2019)."], "quench_ps": 13.8, "partly_crystallised": false, "strongest_bragg_peak_of_the_cations": 0.298, "barriers_ev": {"electrons": -0.36, "holes": 2.139}, "r2scan_gap_at_one_k_point_ev": 1.77, "largest_force_left_ev_angstrom": 0.139, "structure_from_learned_potential": {"lattice_angstrom": [[9.228, 5.328, 0.0], [-9.228, 5.328, 0.0], [0.0, 0.0, 44.232]], "sites_fractional": [["Si", 0.0026, 0.5024, 0.6201], ["Si", 0.1656, 0.8374, 0.6209], ["Si", 0.0029, 0.0022, 0.6206], ["Si", 0.1688, 0.3372, 0.6198], ["Si", 0.3357, 0.6712, 0.6202], ["Si", 0.3353, 0.1715, 0.6202], ["Si", 0.5024, 0.5021, 0.6199], ["Si", 0.6643, 0.8362, 0.6185], ["Si", 0.501, 0.0031, 0.6192], ["Si", 0.6664, 0.3319, 0.6221], ["Si", 0.8365, 0.6728, 0.6199], ["Si", 0.8336, 0.1705, 0.618], ["C", 0.1682, 0.6707, 0.6064], ["C", 0.333, 0.0027, 0.6062], ["C", 0.1676, 0.1697, 0.6061], ["C", 0.3362, 0.504, 0.606], ["C", 0.4993, 0.836, 0.6045], ["C", 0.5033, 0.3364, 0.6058], ["C", 0.6677, 0.6693, 0.6054], ["C", 0.835, 0.0019, 0.6061], ["C", 0.666, 0.1695, 0.6049], ["C", 0.8336, 0.5014, 0.6074], ["C", 0.0013, 0.8365, 0.6051], ["C", 0.0026, 0.3369, 0.6049], ["Si", 0.1669, 0.6675, 0.5632], ["Si", 0.3329, 0.0003, 0.5632], ["Si", 0.1666, 0.167, 0.5631], ["Si", 0.3339, 0.5007, 0.563], ["Si", 0.4995, 0.8336, 0.5624], ["Si", 0.5009, 0.3338, 0.5631], ["Si", 0.6667, 0.6668, 0.5628], ["Si", 0.8338, 0.0001, 0.5629], ["Si", 0.6661, 0.1675, 0.5626], ["Si", 0.833, 0.4998, 0.5636], ["Si", 0.0003, 0.8339, 0.5628], ["Si", 0.0007, 0.3342, 0.5626], ["C", 0.1667, 0.5, 0.5485], ["C", 0.3333, 0.8333, 0.5485], ["C", 0.1667, 1.0, 0.5485], ["C", 0.3333, 0.3333, 0.5485], ["C", 0.5, 0.6667, 0.5485], ["C", 0.5, 0.1667, 0.5485], ["C", 0.6667, 0.5, 0.5485], ["C", 0.8333, 0.8333, 0.5485], ["C", 0.6667, 1.0, 0.5485], ["C", 0.8333, 0.3333, 0.5485], ["C", 0.0, 0.6667, 0.5485], ["C", 0.0, 0.1667, 0.5485], ["Si", 0.1667, 0.5, 0.5057], ["Si", 0.3333, 0.8333, 0.5057], ["Si", 0.1667, 1.0, 0.5057], ["Si", 0.3333, 0.3333, 0.5057], ["Si", 0.5, 0.6667, 0.5057], ["Si", 0.5, 0.1667, 0.5057], ["Si", 0.6667, 0.5, 0.5057], ["Si", 0.8333, 0.8333, 0.5057], ["Si", 0.6667, 1.0, 0.5057], ["Si", 0.8333, 0.3333, 0.5057], ["Si", 0.0, 0.6667, 0.5057], ["Si", 0.0, 0.1667, 0.5057], ["C", 0.1667, 0.6667, 0.4915], ["C", 0.3333, 0.0, 0.4915], ["C", 0.1667, 0.1667, 0.4915], ["C", 0.3333, 0.5, 0.4915], ["C", 0.5, 0.8333, 0.4915], ["C", 0.5, 0.3333, 0.4915], ["C", 0.6667, 0.6667, 0.4915], ["C", 0.8333, 0.0, 0.4915], ["C", 0.6667, 0.1667, 0.4915], ["C", 0.8333, 0.5, 0.4915], ["C", 0.0, 0.8333, 0.4915], ["C", 0.0, 0.3333, 0.4915], ["Si", 0.1667, 0.6667, 0.4488], ["Si", 0.3333, 0.0, 0.4488], ["Si", 0.1667, 0.1667, 0.4488], ["Si", 0.3333, 0.5, 0.4488], ["Si", 0.5, 0.8333, 0.4488], ["Si", 0.5, 0.3333, 0.4488], ["Si", 0.6667, 0.6667, 0.4488], ["Si", 0.8333, 0.0, 0.4488], ["Si", 0.6667, 0.1667, 0.4488], ["Si", 0.8333, 0.5, 0.4488], ["Si", 0.0, 0.8333, 0.4488], ["Si", 0.0, 0.3333, 0.4488], ["C", 1.0, 0.5, 0.4347], ["C", 0.1667, 0.8333, 0.4347], ["C", 0.0, 0.0, 0.4347], ["C", 0.1667, 0.3333, 0.4347], ["C", 0.3333, 0.6667, 0.4347], ["C", 0.3333, 0.1667, 0.4347], ["C", 0.5, 0.5, 0.4347], ["C", 0.6667, 0.8333, 0.4347], ["C", 0.5, 1.0, 0.4347], ["C", 0.6667, 0.3333, 0.4347], ["C", 0.8333, 0.6667, 0.4347], ["C", 0.8333, 0.1667, 0.4347], ["Si", 1.0, 0.5, 0.3919], ["Si", 0.1667, 0.8333, 0.3919], ["Si", 0.0, 0.0, 0.3919], ["Si", 0.1667, 0.3333, 0.3919], ["Si", 0.3333, 0.6667, 0.3919], ["Si", 0.3333, 0.1667, 0.3919], ["Si", 0.5, 0.5, 0.3919], ["Si", 0.6667, 0.8333, 0.3919], ["Si", 0.5, 1.0, 0.3919], ["Si", 0.6667, 0.3333, 0.3919], ["Si", 0.8333, 0.6667, 0.3919], ["Si", 0.8333, 0.1667, 0.3919], ["C", 0.1667, 0.6667, 0.3776], ["C", 0.3333, 0.0, 0.3776], ["C", 0.1667, 0.1667, 0.3776], ["C", 0.3333, 0.5, 0.3776], ["C", 0.5, 0.8333, 0.3776], ["C", 0.5, 0.3333, 0.3776], ["C", 0.6667, 0.6667, 0.3776], ["C", 0.8333, 0.0, 0.3776], ["C", 0.6667, 0.1667, 0.3776], ["C", 0.8333, 0.5, 0.3776], ["C", 0.0, 0.8333, 0.3776], ["C", 0.0, 0.3333, 0.3776], ["H", 0.1667, 0.6667, 0.3534], ["H", 0.3333, 0.0, 0.3534], ["H", 0.1667, 0.1667, 0.3534], ["H", 0.3333, 0.5, 0.3534], ["H", 0.5, 0.8333, 0.3534], ["H", 0.5, 0.3333, 0.3534], ["H", 0.6667, 0.6667, 0.3534], ["H", 0.8333, 0.0, 0.3534], ["H", 0.6667, 0.1667, 0.3534], ["H", 0.8333, 0.5, 0.3534], ["H", 0.0, 0.8333, 0.3534], ["H", 0.0, 0.3333, 0.3534], ["Si", 0.9959, 0.5024, 0.9995], ["Si", 0.1656, 0.8372, 0.9997], ["Si", 0.9974, 0.0017, 0.0012], ["Si", 0.1657, 0.3361, 0.9995], ["Si", 0.3319, 0.6735, 0.9991], ["Si", 0.3284, 0.1687, 0.9993], ["Si", 0.4934, 0.4997, 0.9984], ["Si", 0.6662, 0.8365, 0.0004], ["Si", 0.4998, 0.0019, 0.0001], ["Si", 0.6643, 0.3389, 0.0011], ["Si", 0.8323, 0.6702, 0.0006], ["Si", 0.829, 0.167, 0.0004], ["C", 0.1632, 0.6687, 0.0136], ["C", 0.3328, 0.003, 0.0137], ["C", 0.1641, 0.1689, 0.0146], ["C", 0.3311, 0.5047, 0.0136], ["C", 0.4999, 0.836, 0.0145], ["C", 0.4955, 0.3346, 0.0137], ["C", 0.6632, 0.6666, 0.0133], ["C", 0.8316, 0.0022, 0.0151], ["C", 0.6641, 0.1705, 0.0143], ["C", 0.832, 0.5037, 0.0149], ["C", 0.9989, 0.8349, 0.0146], ["C", 0.9977, 0.3356, 0.013], ["Si", 0.166, 0.6669, 0.0566], ["Si", 0.3333, 0.0006, 0.0566], ["Si", 0.1664, 0.1672, 0.0569], ["Si", 0.3332, 0.5011, 0.0564], ["Si", 0.5, 0.8336, 0.0569], ["Si", 0.4988, 0.3334, 0.0566], ["Si", 0.6657, 0.6662, 0.0565], ["Si", 0.8331, 0.0005, 0.0572], ["Si", 0.666, 0.1672, 0.0569], ["Si", 0.8334, 0.5009, 0.0572], ["Si", 1.0, 0.8333, 0.0571], ["Si", 0.9999, 0.3339, 0.0564], ["C", 0.1667, 0.5, 0.071], ["C", 0.3333, 0.8333, 0.071], ["C", 0.1667, 1.0, 0.071], ["C", 0.3333, 0.3333, 0.071], ["C", 0.5, 0.6667, 0.071], ["C", 0.5, 0.1667, 0.071], ["C", 0.6667, 0.5, 0.071], ["C", 0.8333, 0.8333, 0.071], ["C", 0.6667, 1.0, 0.071], ["C", 0.8333, 0.3333, 0.071], ["C", 0.0, 0.6667, 0.071], ["C", 0.0, 0.1667, 0.071], ["Si", 0.1667, 0.5, 0.1138], ["Si", 0.3333, 0.8333, 0.1138], ["Si", 0.1667, 1.0, 0.1138], ["Si", 0.3333, 0.3333, 0.1138], ["Si", 0.5, 0.6667, 0.1138], ["Si", 0.5, 0.1667, 0.1138], ["Si", 0.6667, 0.5, 0.1138], ["Si", 0.8333, 0.8333, 0.1138], ["Si", 0.6667, 1.0, 0.1138], ["Si", 0.8333, 0.3333, 0.1138], ["Si", 0.0, 0.6667, 0.1138], ["Si", 0.0, 0.1667, 0.1138], ["C", 0.1667, 0.6667, 0.1281], ["C", 0.3333, 0.0, 0.1281], ["C", 0.1667, 0.1667, 0.1281], ["C", 0.3333, 0.5, 0.1281], ["C", 0.5, 0.8333, 0.1281], ["C", 0.5, 0.3333, 0.1281], ["C", 0.6667, 0.6667, 0.1281], ["C", 0.8333, 0.0, 0.1281], ["C", 0.6667, 0.1667, 0.1281], ["C", 0.8333, 0.5, 0.1281], ["C", 0.0, 0.8333, 0.1281], ["C", 0.0, 0.3333, 0.1281], ["Si", 0.1667, 0.6667, 0.1708], ["Si", 0.3333, 0.0, 0.1708], ["Si", 0.1667, 0.1667, 0.1708], ["Si", 0.3333, 0.5, 0.1708], ["Si", 0.5, 0.8333, 0.1708], ["Si", 0.5, 0.3333, 0.1708], ["Si", 0.6667, 0.6667, 0.1708], ["Si", 0.8333, 0.0, 0.1708], ["Si", 0.6667, 0.1667, 0.1708], ["Si", 0.8333, 0.5, 0.1708], ["Si", 0.0, 0.8333, 0.1708], ["Si", 0.0, 0.3333, 0.1708], ["C", 1.0, 0.5, 0.1849], ["C", 0.1667, 0.8333, 0.1849], ["C", 0.0, 0.0, 0.1849], ["C", 0.1667, 0.3333, 0.1849], ["C", 0.3333, 0.6667, 0.1849], ["C", 0.3333, 0.1667, 0.1849], ["C", 0.5, 0.5, 0.1849], ["C", 0.6667, 0.8333, 0.1849], ["C", 0.5, 1.0, 0.1849], ["C", 0.6667, 0.3333, 0.1849], ["C", 0.8333, 0.6667, 0.1849], ["C", 0.8333, 0.1667, 0.1849], ["Si", 1.0, 0.5, 0.2277], ["Si", 0.1667, 0.8333, 0.2277], ["Si", 0.0, 0.0, 0.2277], ["Si", 0.1667, 0.3333, 0.2277], ["Si", 0.3333, 0.6667, 0.2277], ["Si", 0.3333, 0.1667, 0.2277], ["Si", 0.5, 0.5, 0.2277], ["Si", 0.6667, 0.8333, 0.2277], ["Si", 0.5, 1.0, 0.2277], ["Si", 0.6667, 0.3333, 0.2277], ["Si", 0.8333, 0.6667, 0.2277], ["Si", 0.8333, 0.1667, 0.2277], ["C", 0.1667, 0.6667, 0.242], ["C", 0.3333, 0.0, 0.242], ["C", 0.1667, 0.1667, 0.242], ["C", 0.3333, 0.5, 0.242], ["C", 0.5, 0.8333, 0.242], ["C", 0.5, 0.3333, 0.242], ["C", 0.6667, 0.6667, 0.242], ["C", 0.8333, 0.0, 0.242], ["C", 0.6667, 0.1667, 0.242], ["C", 0.8333, 0.5, 0.242], ["C", 0.0, 0.8333, 0.242], ["C", 0.0, 0.3333, 0.242], ["H", 0.1667, 0.6667, 0.2661], ["H", 0.3333, 0.0, 0.2661], ["H", 0.1667, 0.1667, 0.2661], ["H", 0.3333, 0.5, 0.2661], ["H", 0.5, 0.8333, 0.2661], ["H", 0.5, 0.3333, 0.2661], ["H", 0.6667, 0.6667, 0.2661], ["H", 0.8333, 0.0, 0.2661], ["H", 0.6667, 0.1667, 0.2661], ["H", 0.8333, 0.5, 0.2661], ["H", 0.0, 0.8333, 0.2661], ["H", 0.0, 0.3333, 0.2661], ["O", 0.6601, 0.1992, 0.9206], ["Ti", 0.8236, 0.8525, 0.9364], ["O", 0.2133, 0.9374, 0.8186], ["O", 0.3351, 0.8587, 0.7139], ["O", 0.8751, 0.9089, 0.861], ["Ti", 0.3682, 0.024, 0.7384], ["O", 0.9762, 0.0864, 0.7393], ["O", 0.1753, 0.8537, 0.9624], ["Ti", 0.3084, 0.2604, 0.8678], ["O", 0.4874, 0.8897, 0.9083], ["O", 0.9798, 0.9757, 0.8038], ["O", 0.168, 0.0025, 0.7164], ["Ti", 0.0443, 0.8839, 0.6854], ["O", 0.3416, 0.6802, 0.6577], ["Hf", 0.2069, 0.5547, 0.8777], ["O", 0.459, 0.7793, 0.7927], ["O", 0.3032, 0.1201, 0.7671], ["Hf", 0.2936, 0.4263, 0.8061], ["Ti", 0.8238, 0.5065, 0.943], ["O", 0.9599, 0.2049, 0.8724], ["O", 0.3166, 0.3046, 0.7162], ["O", 0.2949, 0.491, 0.9104], ["O", 0.1567, 0.2737, 0.7758], ["Hf", 0.4816, 0.3187, 0.6877], ["O", 0.3104, 0.2522, 0.8214], ["O", 0.5926, 0.7778, 0.7123], ["Ti", 0.5893, 0.9636, 0.7902], ["O", 0.2946, 0.9801, 0.9146], ["O", 0.7612, 0.3553, 0.7185], ["O", 0.8972, 0.5497, 0.8133], ["O", 0.5772, 0.7946, 0.8583], ["Ti", 0.78, 0.2376, 0.6891], ["O", 0.209, 0.7903, 0.7668], ["Ti", 0.9865, 0.0676, 0.8902], ["O", 0.0019, 0.468, 0.8618], ["O", 0.7588, 0.0586, 0.8163], ["Ti", 0.778, 0.9532, 0.7236], ["O", 0.7348, 0.9609, 0.7638], ["O", 0.9375, 0.302, 0.8023], ["O", 0.1854, 0.6745, 0.9103], ["Ti", 0.6658, 0.0497, 0.9356], ["O", 0.1521, 0.8438, 0.658], ["Hf", 0.4777, 0.8463, 0.685], ["O", 0.4531, 0.346, 0.8982], ["Ti", 0.154, 0.6923, 0.7305], ["O", 0.71, 0.7114, 0.9081], ["Ti", 0.3918, 0.1395, 0.8112], ["O", 0.4778, 0.1628, 0.7133], ["Ti", 0.115, 0.4462, 0.6825], ["O", 0.5053, 0.9941, 0.963], ["O", 0.8062, 0.1523, 0.964], ["O", 0.6428, 0.1016, 0.8688], ["Ti", 0.3101, 0.8174, 0.9334], ["O", 0.5058, 0.0344, 0.7648], ["O", 0.4727, 0.4845, 0.9617], ["Hf", 0.6784, 0.6851, 0.6829], ["O", 0.0023, 0.747, 0.8572], ["O", 0.504, 0.9967, 0.656], ["Ti", 0.886, 0.5568, 0.8597], ["O", 0.8404, 0.6936, 0.6569], ["O", 0.3285, 0.6995, 0.9631], ["O", 0.6758, 0.3687, 0.9642], ["O", 0.0127, 0.4998, 0.6573], ["O", 0.3464, 0.1892, 0.6566], ["Ti", 0.0021, 0.4904, 0.7915], ["Ti", 0.0481, 0.9216, 0.8362], ["O", 0.8278, 0.1802, 0.6541], ["O", 0.0135, 0.9966, 0.6577], ["O", 0.2123, 0.5746, 0.7138], ["O", 0.3074, 0.7448, 0.8546], ["O", 0.9933, 0.9853, 0.9646], ["O", 0.6443, 0.8259, 0.6556], ["O", 0.7923, 0.4875, 0.901], ["Hf", 0.6666, 0.4949, 0.8031], ["O", 0.6585, 0.3179, 0.6598], ["Hf", 0.5971, 0.2755, 0.8863], ["O", 0.1357, 0.0788, 0.8612], ["Hf", 0.2887, 0.7922, 0.8088], ["O", 0.8559, 0.8442, 0.7058], ["O", 0.8336, 0.6711, 0.9623], ["Ti", 0.3191, 0.3747, 0.9348], ["O", 0.5162, 0.5045, 0.6576], ["O", 0.2742, 0.4228, 0.8526], ["O", 0.9902, 0.5256, 0.7527], ["O", 0.965, 0.3066, 0.7029], ["Hf", 0.9342, 0.1103, 0.7841], ["Ti", 0.7096, 0.7416, 0.8685], ["O", 0.1764, 0.339, 0.9628], ["O", 0.729, 0.3547, 0.8501], ["Ti", 0.82, 0.5356, 0.7289], ["Ti", 0.192, 0.1692, 0.7405], ["O", 0.5664, 0.2824, 0.7997], ["O", 0.8153, 0.0042, 0.916], ["O", 0.4701, 0.9854, 0.8233], ["O", 0.9741, 0.5048, 0.9622], ["O", 0.7584, 0.5685, 0.7643], ["O", 0.999, 0.695, 0.7111], ["O", 0.7123, 0.5952, 0.8461], ["O", 0.4249, 0.1754, 0.8569], ["O", 0.1909, 0.5607, 0.805], ["Ti", 0.501, 0.9057, 0.8662], ["Ti", 0.177, 0.0145, 0.9354], ["O", 0.4972, 0.5227, 0.7974], ["O", 0.3112, 0.1682, 0.9623], ["O", 0.6925, 0.0486, 0.7052], ["O", 0.9981, 0.9114, 0.9136], ["O", 0.6819, 0.8456, 0.9635], ["Hf", 0.8283, 0.2301, 0.8453], ["O", 0.1811, 0.1899, 0.9101], ["O", 0.6497, 0.5163, 0.7079], ["O", 0.1756, 0.3529, 0.6568]]}, "structure_after_r2scan": {"lattice_angstrom": [[9.228, 5.328, 0.0], [-9.228, 5.328, 0.0], [0.0, 0.0, 44.232]], "sites_fractional": [["Si", 0.0017, 0.4983, 0.6197], ["Si", 0.1652, 0.8328, 0.6204], ["Si", 0.0033, 0.9989, 0.6203], ["Si", 0.1673, 0.3325, 0.6193], ["Si", 0.3355, 0.668, 0.6202], ["Si", 0.3356, 0.1685, 0.6202], ["Si", 0.5022, 0.4977, 0.6199], ["Si", 0.6635, 0.8321, 0.6187], ["Si", 0.5006, 0.9989, 0.6193], ["Si", 0.666, 0.328, 0.621], ["Si", 0.8365, 0.6698, 0.6198], ["Si", 0.8327, 0.1663, 0.6174], ["C", 0.1676, 0.6668, 0.6063], ["C", 0.333, 0.9996, 0.6064], ["C", 0.1677, 0.1663, 0.6059], ["C", 0.3357, 0.5003, 0.6063], ["C", 0.4992, 0.8329, 0.6046], ["C", 0.5027, 0.333, 0.6056], ["C", 0.6674, 0.666, 0.6056], ["C", 0.8347, 0.9982, 0.6061], ["C", 0.6653, 0.1653, 0.6046], ["C", 0.8334, 0.4989, 0.6073], ["C", 0.0012, 0.8333, 0.605], ["C", 0.0015, 0.3332, 0.6046], ["Si", 0.1669, 0.6669, 0.5631], ["Si", 0.333, 0.9998, 0.5632], ["Si", 0.1666, 0.1663, 0.563], ["Si", 0.334, 0.5002, 0.5631], ["Si", 0.4996, 0.8331, 0.5624], ["Si", 0.5007, 0.3332, 0.5629], ["Si", 0.6667, 0.6663, 0.5628], ["Si", 0.8338, 0.9993, 0.5629], ["Si", 0.6658, 0.1665, 0.5624], ["Si", 0.833, 0.4995, 0.5634], ["Si", 0.0003, 0.8334, 0.5626], ["Si", 0.0005, 0.3336, 0.5624], ["C", 0.1667, 0.5, 0.5485], ["C", 0.3333, 0.8333, 0.5485], ["C", 0.1667, 1.0, 0.5485], ["C", 0.3333, 0.3333, 0.5485], ["C", 0.5, 0.6667, 0.5485], ["C", 0.5, 0.1667, 0.5485], ["C", 0.6667, 0.5, 0.5485], ["C", 0.8333, 0.8333, 0.5485], ["C", 0.6667, 1.0, 0.5485], ["C", 0.8333, 0.3333, 0.5485], ["C", 0.0, 0.6667, 0.5485], ["C", 0.0, 0.1667, 0.5485], ["Si", 0.1667, 0.5, 0.5057], ["Si", 0.3333, 0.8333, 0.5057], ["Si", 0.1667, 1.0, 0.5057], ["Si", 0.3333, 0.3333, 0.5057], ["Si", 0.5, 0.6667, 0.5057], ["Si", 0.5, 0.1667, 0.5057], ["Si", 0.6667, 0.5, 0.5057], ["Si", 0.8333, 0.8333, 0.5057], ["Si", 0.6667, 1.0, 0.5057], ["Si", 0.8333, 0.3333, 0.5057], ["Si", 0.0, 0.6667, 0.5057], ["Si", 0.0, 0.1667, 0.5057], ["C", 0.1667, 0.6667, 0.4915], ["C", 0.3333, 0.0, 0.4915], ["C", 0.1667, 0.1667, 0.4915], ["C", 0.3333, 0.5, 0.4915], ["C", 0.5, 0.8333, 0.4915], ["C", 0.5, 0.3333, 0.4915], ["C", 0.6667, 0.6667, 0.4915], ["C", 0.8333, 0.0, 0.4915], ["C", 0.6667, 0.1667, 0.4915], ["C", 0.8333, 0.5, 0.4915], ["C", 0.0, 0.8333, 0.4915], ["C", 0.0, 0.3333, 0.4915], ["Si", 0.1667, 0.6667, 0.4488], ["Si", 0.3333, 0.0, 0.4488], ["Si", 0.1667, 0.1667, 0.4488], ["Si", 0.3333, 0.5, 0.4488], ["Si", 0.5, 0.8333, 0.4488], ["Si", 0.5, 0.3333, 0.4488], ["Si", 0.6667, 0.6667, 0.4488], ["Si", 0.8333, 0.0, 0.4488], ["Si", 0.6667, 0.1667, 0.4488], ["Si", 0.8333, 0.5, 0.4488], ["Si", 0.0, 0.8333, 0.4488], ["Si", 0.0, 0.3333, 0.4488], ["C", 1.0, 0.5, 0.4347], ["C", 0.1667, 0.8333, 0.4347], ["C", 0.0, 0.0, 0.4347], ["C", 0.1667, 0.3333, 0.4347], ["C", 0.3333, 0.6667, 0.4347], ["C", 0.3333, 0.1667, 0.4347], ["C", 0.5, 0.5, 0.4347], ["C", 0.6667, 0.8333, 0.4347], ["C", 0.5, 1.0, 0.4347], ["C", 0.6667, 0.3333, 0.4347], ["C", 0.8333, 0.6667, 0.4347], ["C", 0.8333, 0.1667, 0.4347], ["Si", 1.0, 0.5, 0.3919], ["Si", 0.1667, 0.8333, 0.3919], ["Si", 0.0, 0.0, 0.3919], ["Si", 0.1667, 0.3333, 0.3919], ["Si", 0.3333, 0.6667, 0.3919], ["Si", 0.3333, 0.1667, 0.3919], ["Si", 0.5, 0.5, 0.3919], ["Si", 0.6667, 0.8333, 0.3919], ["Si", 0.5, 1.0, 0.3919], ["Si", 0.6667, 0.3333, 0.3919], ["Si", 0.8333, 0.6667, 0.3919], ["Si", 0.8333, 0.1667, 0.3919], ["C", 0.1667, 0.6667, 0.3776], ["C", 0.3333, 0.0, 0.3776], ["C", 0.1667, 0.1667, 0.3776], ["C", 0.3333, 0.5, 0.3776], ["C", 0.5, 0.8333, 0.3776], ["C", 0.5, 0.3333, 0.3776], ["C", 0.6667, 0.6667, 0.3776], ["C", 0.8333, 0.0, 0.3776], ["C", 0.6667, 0.1667, 0.3776], ["C", 0.8333, 0.5, 0.3776], ["C", 0.0, 0.8333, 0.3776], ["C", 0.0, 0.3333, 0.3776], ["H", 0.1667, 0.6667, 0.3534], ["H", 0.3333, 0.0, 0.3534], ["H", 0.1667, 0.1667, 0.3534], ["H", 0.3333, 0.5, 0.3534], ["H", 0.5, 0.8333, 0.3534], ["H", 0.5, 0.3333, 0.3534], ["H", 0.6667, 0.6667, 0.3534], ["H", 0.8333, 0.0, 0.3534], ["H", 0.6667, 0.1667, 0.3534], ["H", 0.8333, 0.5, 0.3534], ["H", 0.0, 0.8333, 0.3534], ["H", 0.0, 0.3333, 0.3534], ["Si", 0.9969, 0.5003, 0.9995], ["Si", 0.167, 0.8341, 0.9997], ["Si", 0.9986, 0.9989, 0.001], ["Si", 0.1664, 0.3331, 0.9996], ["Si", 0.3329, 0.67, 0.9993], ["Si", 0.3299, 0.1663, 0.9992], ["Si", 0.4948, 0.497, 0.9986], ["Si", 0.6673, 0.8345, 0.0001], ["Si", 0.501, 0.9988, 0.9999], ["Si", 0.6654, 0.336, 0.0007], ["Si", 0.8332, 0.6678, 0.0008], ["Si", 0.8308, 0.1646, 0.0003], ["C", 0.1644, 0.6663, 0.0135], ["C", 0.3339, 0.0009, 0.0133], ["C", 0.1652, 0.1665, 0.0144], ["C", 0.3319, 0.5019, 0.0135], ["C", 0.5008, 0.8334, 0.0144], ["C", 0.4971, 0.3323, 0.0136], ["C", 0.6641, 0.6649, 0.013], ["C", 0.8329, 1.0, 0.0149], ["C", 0.6653, 0.1682, 0.0139], ["C", 0.8325, 0.5012, 0.0148], ["C", 0.0003, 0.8326, 0.0145], ["C", 0.9988, 0.3337, 0.0128], ["Si", 0.166, 0.6664, 0.0566], ["Si", 0.3336, 0.0003, 0.0565], ["Si", 0.1664, 0.1667, 0.0568], ["Si", 0.3332, 0.5005, 0.0564], ["Si", 0.5003, 0.8331, 0.0568], ["Si", 0.4991, 0.3328, 0.0566], ["Si", 0.6657, 0.666, 0.0565], ["Si", 0.8332, 1.0, 0.0571], ["Si", 0.666, 0.1668, 0.0568], ["Si", 0.8334, 0.5004, 0.0572], ["Si", 0.0002, 0.8328, 0.057], ["Si", 0.9999, 0.3334, 0.0564], ["C", 0.1667, 0.5, 0.071], ["C", 0.3333, 0.8333, 0.071], ["C", 0.1667, 1.0, 0.071], ["C", 0.3333, 0.3333, 0.071], ["C", 0.5, 0.6667, 0.071], ["C", 0.5, 0.1667, 0.071], ["C", 0.6667, 0.5, 0.071], ["C", 0.8333, 0.8333, 0.071], ["C", 0.6667, 1.0, 0.071], ["C", 0.8333, 0.3333, 0.071], ["C", 0.0, 0.6667, 0.071], ["C", 0.0, 0.1667, 0.071], ["Si", 0.1667, 0.5, 0.1138], ["Si", 0.3333, 0.8333, 0.1138], ["Si", 0.1667, 1.0, 0.1138], ["Si", 0.3333, 0.3333, 0.1138], ["Si", 0.5, 0.6667, 0.1138], ["Si", 0.5, 0.1667, 0.1138], ["Si", 0.6667, 0.5, 0.1138], ["Si", 0.8333, 0.8333, 0.1138], ["Si", 0.6667, 1.0, 0.1138], ["Si", 0.8333, 0.3333, 0.1138], ["Si", 0.0, 0.6667, 0.1138], ["Si", 0.0, 0.1667, 0.1138], ["C", 0.1667, 0.6667, 0.1281], ["C", 0.3333, 0.0, 0.1281], ["C", 0.1667, 0.1667, 0.1281], ["C", 0.3333, 0.5, 0.1281], ["C", 0.5, 0.8333, 0.1281], ["C", 0.5, 0.3333, 0.1281], ["C", 0.6667, 0.6667, 0.1281], ["C", 0.8333, 0.0, 0.1281], ["C", 0.6667, 0.1667, 0.1281], ["C", 0.8333, 0.5, 0.1281], ["C", 0.0, 0.8333, 0.1281], ["C", 0.0, 0.3333, 0.1281], ["Si", 0.1667, 0.6667, 0.1708], ["Si", 0.3333, 0.0, 0.1708], ["Si", 0.1667, 0.1667, 0.1708], ["Si", 0.3333, 0.5, 0.1708], ["Si", 0.5, 0.8333, 0.1708], ["Si", 0.5, 0.3333, 0.1708], ["Si", 0.6667, 0.6667, 0.1708], ["Si", 0.8333, 0.0, 0.1708], ["Si", 0.6667, 0.1667, 0.1708], ["Si", 0.8333, 0.5, 0.1708], ["Si", 0.0, 0.8333, 0.1708], ["Si", 0.0, 0.3333, 0.1708], ["C", 1.0, 0.5, 0.1849], ["C", 0.1667, 0.8333, 0.1849], ["C", 0.0, 0.0, 0.1849], ["C", 0.1667, 0.3333, 0.1849], ["C", 0.3333, 0.6667, 0.1849], ["C", 0.3333, 0.1667, 0.1849], ["C", 0.5, 0.5, 0.1849], ["C", 0.6667, 0.8333, 0.1849], ["C", 0.5, 1.0, 0.1849], ["C", 0.6667, 0.3333, 0.1849], ["C", 0.8333, 0.6667, 0.1849], ["C", 0.8333, 0.1667, 0.1849], ["Si", 1.0, 0.5, 0.2277], ["Si", 0.1667, 0.8333, 0.2277], ["Si", 0.0, 0.0, 0.2277], ["Si", 0.1667, 0.3333, 0.2277], ["Si", 0.3333, 0.6667, 0.2277], ["Si", 0.3333, 0.1667, 0.2277], ["Si", 0.5, 0.5, 0.2277], ["Si", 0.6667, 0.8333, 0.2277], ["Si", 0.5, 1.0, 0.2277], ["Si", 0.6667, 0.3333, 0.2277], ["Si", 0.8333, 0.6667, 0.2277], ["Si", 0.8333, 0.1667, 0.2277], ["C", 0.1667, 0.6667, 0.242], ["C", 0.3333, 0.0, 0.242], ["C", 0.1667, 0.1667, 0.242], ["C", 0.3333, 0.5, 0.242], ["C", 0.5, 0.8333, 0.242], ["C", 0.5, 0.3333, 0.242], ["C", 0.6667, 0.6667, 0.242], ["C", 0.8333, 0.0, 0.242], ["C", 0.6667, 0.1667, 0.242], ["C", 0.8333, 0.5, 0.242], ["C", 0.0, 0.8333, 0.242], ["C", 0.0, 0.3333, 0.242], ["H", 0.1667, 0.6667, 0.2661], ["H", 0.3333, 0.0, 0.2661], ["H", 0.1667, 0.1667, 0.2661], ["H", 0.3333, 0.5, 0.2661], ["H", 0.5, 0.8333, 0.2661], ["H", 0.5, 0.3333, 0.2661], ["H", 0.6667, 0.6667, 0.2661], ["H", 0.8333, 0.0, 0.2661], ["H", 0.6667, 0.1667, 0.2661], ["H", 0.8333, 0.5, 0.2661], ["H", 0.0, 0.8333, 0.2661], ["H", 0.0, 0.3333, 0.2661], ["O", 0.6646, 0.1823, 0.92], ["Ti", 0.8303, 0.845, 0.9371], ["O", 0.2215, 0.9095, 0.8158], ["O", 0.3214, 0.8302, 0.7167], ["O", 0.8891, 0.8873, 0.8604], ["Ti", 0.3536, 0.0075, 0.7358], ["O", 0.9781, 0.0758, 0.7384], ["O", 0.1786, 0.846, 0.9622], ["Ti", 0.318, 0.2362, 0.8679], ["O", 0.4959, 0.8778, 0.9089], ["O", 0.9918, 0.9697, 0.8037], ["O", 0.1674, 0.9844, 0.7155], ["Ti", 0.0392, 0.8707, 0.6841], ["O", 0.3435, 0.6788, 0.6574], ["Hf", 0.2185, 0.5359, 0.8779], ["O", 0.4802, 0.7655, 0.793], ["O", 0.299, 0.1056, 0.7646], ["Hf", 0.3045, 0.3989, 0.8076], ["Ti", 0.8258, 0.503, 0.9429], ["O", 0.9757, 0.181, 0.8677], ["O", 0.3224, 0.2928, 0.7155], ["O", 0.305, 0.4756, 0.9106], ["O", 0.1648, 0.2608, 0.7749], ["Hf", 0.4877, 0.3096, 0.6877], ["O", 0.3108, 0.2169, 0.8209], ["O", 0.5909, 0.768, 0.7123], ["Ti", 0.5913, 0.9532, 0.7899], ["O", 0.302, 0.9703, 0.9145], ["O", 0.7361, 0.3324, 0.7165], ["O", 0.9174, 0.5327, 0.8128], ["O", 0.5971, 0.786, 0.8589], ["Ti", 0.7586, 0.2169, 0.6875], ["O", 0.1756, 0.6961, 0.7722], ["Ti", 0.9958, 0.0481, 0.8891], ["O", 0.0101, 0.4463, 0.8635], ["O", 0.7651, 0.0509, 0.8146], ["Ti", 0.7787, 0.9467, 0.7227], ["O", 0.7365, 0.9624, 0.7622], ["O", 0.9569, 0.2949, 0.8017], ["O", 0.1979, 0.6637, 0.909], ["Ti", 0.6709, 0.0357, 0.9368], ["O", 0.1497, 0.8324, 0.6577], ["Hf", 0.4748, 0.8382, 0.6854], ["O", 0.4638, 0.3258, 0.8971], ["Ti", 0.1395, 0.6551, 0.7307], ["O", 0.7235, 0.6971, 0.909], ["Ti", 0.401, 0.1092, 0.811], ["O", 0.4738, 0.1356, 0.7107], ["Ti", 0.093, 0.4176, 0.6819], ["O", 0.5083, 0.9877, 0.9628], ["O", 0.8125, 0.1482, 0.9638], ["O", 0.6632, 0.0929, 0.8683], ["Ti", 0.3165, 0.8067, 0.9332], ["O", 0.4557, 0.9867, 0.7701], ["O", 0.4751, 0.4775, 0.9618], ["Hf", 0.6755, 0.676, 0.6831], ["O", 0.0192, 0.7306, 0.8559], ["O", 0.5042, 0.9909, 0.6563], ["Ti", 0.9019, 0.543, 0.8603], ["O", 0.8421, 0.691, 0.657], ["O", 0.3316, 0.6907, 0.9629], ["O", 0.678, 0.3627, 0.9634], ["O", 0.0088, 0.4902, 0.657], ["O", 0.3494, 0.1863, 0.6567], ["Ti", 0.0271, 0.4897, 0.7889], ["Ti", 0.0615, 0.905, 0.8345], ["O", 0.8252, 0.1716, 0.6536], ["O", 0.0157, 0.9904, 0.6576], ["O", 0.1998, 0.5454, 0.7124], ["O", 0.3266, 0.7248, 0.8551], ["O", 0.9957, 0.981, 0.9644], ["O", 0.6427, 0.8186, 0.6558], ["O", 0.8034, 0.4723, 0.9008], ["Hf", 0.6784, 0.4603, 0.8063], ["O", 0.6576, 0.3099, 0.6588], ["Hf", 0.6103, 0.2617, 0.8856], ["O", 0.149, 0.0493, 0.862], ["Hf", 0.3046, 0.7647, 0.8101], ["O", 0.8551, 0.8369, 0.7054], ["O", 0.8351, 0.668, 0.9625], ["Ti", 0.3206, 0.3583, 0.9366], ["O", 0.5183, 0.4962, 0.6576], ["O", 0.2856, 0.3947, 0.8539], ["O", 0.9701, 0.4796, 0.7499], ["O", 0.9424, 0.2835, 0.7029], ["Hf", 0.9407, 0.1011, 0.7836], ["Ti", 0.7228, 0.7246, 0.8692], ["O", 0.1763, 0.3314, 0.9627], ["O", 0.7388, 0.3456, 0.8479], ["Ti", 0.8108, 0.513, 0.7299], ["Ti", 0.193, 0.1602, 0.7399], ["O", 0.5737, 0.2491, 0.798], ["O", 0.8237, 0.9923, 0.9146], ["O", 0.4806, 0.9632, 0.8259], ["O", 0.9757, 0.503, 0.9621], ["O", 0.7564, 0.5391, 0.7665], ["O", 0.9903, 0.6728, 0.7127], ["O", 0.7306, 0.5808, 0.8471], ["O", 0.4399, 0.1559, 0.8557], ["O", 0.2104, 0.5342, 0.8089], ["Ti", 0.5196, 0.8958, 0.8669], ["Ti", 0.1834, 0.0029, 0.9356], ["O", 0.5099, 0.4905, 0.8015], ["O", 0.3148, 0.1658, 0.9619], ["O", 0.6806, 0.0309, 0.7044], ["O", 0.0049, 0.8954, 0.9143], ["O", 0.6842, 0.8449, 0.9629], ["Hf", 0.8454, 0.2223, 0.8437], ["O", 0.1883, 0.1736, 0.9093], ["O", 0.6491, 0.5102, 0.7085], ["O", 0.1666, 0.3377, 0.6564]]}, "definitions": "The barrier for holes is the channel's valence edge less the insulator's, and that for electrons is the insulator's conduction edge less the channel's. By our own rule, the glass's valence edge passes over one filled level for every 20 anions, which in oxides usually puts it 0.2 to 0.7 eV under the highest, and with nitrogen can put it further. Its conduction edge passes over up to as many empty levels that are spread over fewer than ten atoms.", "run_times": ["r²SCAN and HSE06 on the channel's crystal (8 atoms): 8 s on 16 vCPUs (Intel Xeon).", "melt, quench and vibrations of the glass with PET-MAD, 6 runs (102 atoms): 1,561 to 2,541 s each on 4 vCPUs (AMD EPYC).", "r²SCAN relaxation of the glass in the DFT code, 6 runs (102 atoms): 176 to 588 s each on 16 vCPUs (AMD EPYC).", "levels of the glass in the DFT code, once with HSE06 and twice with dielectric-dependent PBE0, 6 runs (102 atoms): 340 to 670 s each on 16 vCPUs (AMD EPYC).", "melt and quench of the insulator on the channel with PET-MAD, 10 runs (279 atoms): 821 to 2,908 s each on 16 vCPUs (AMD EPYC, Intel Xeon).", "r²SCAN relaxation of the stack in the DFT code, 10 runs (375 atoms): 236 to 998 s each on 16 vCPUs (AMD EPYC, Intel Xeon)."]}